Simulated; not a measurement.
{"formula": "Sr2CaO3", "space_group": "P-3m1", "property": "Seebeck coefficient against doping and temperature", "of": {"carriers": "electrons"}, "method": {"name": "Boltzmann equation at a constant relaxation time, on HSE06's bands with spin–orbit coupling, as our own script fitted them to its levels and r²SCAN's", "program": "The DFT code and BoltzTraP2 26.3.1", "known_error": "In our only tests with gaps over 1 eV in r²SCAN, on three oxides and TiCoSb, whose gaps reach 2.2 eV, it fell short of all 14 measured coefficients, typically by a third. Our checks add no k-points between the lines that a note describes, so a value can occasionally be off by several times what they show, above all where many bands cross near an edge, as in a supercell."}, "notes": ["Each mass is that of one parabolic band with as many electrons and the same conductivity or Seebeck coefficient.", "The values without an axis are for grains of all orientations side by side.", "While one sign of carrier conducts, the coefficient depends on how the relaxation time changes with energy, and not on its length. The second set of values has scattering in proportion to the density of states, which in doped crystals missed measurements by more, nearly always falling short, and sometimes had the wrong sign.", "The highest power factor is sought among the dopings of 10¹⁷ to 10²¹ per cm³ that give the coefficient the carriers' own sign, and leave the Fermi level within 0.5 eV of the gap.", "Doping only moves the Fermi level in the static crystal's bands, which is crude at 10²¹ per cm³. Phonon drag and polarons are left out, and whether the crystal can be so doped or so heated isn't calculated.", "The remaining notes are on the crystal's structure and ground state.", "The gap in r²SCAN is typically 20 to 30% too narrow, by our tests."], "values": {"net_doping_per_cm3": [1e+18, 1e+19, 1e+20, 1e+21], "seebeck_coefficient_microvolt_per_K": {"300 K": [-520, -323, -143, -35], "600 K": [-608, -411, -219, -70], "900 K": [-660, -462, -268, -101]}, "seebeck_coefficient_with_scattering_by_density_of_states_microvolt_per_K": {"300 K": [-476, -281, -109, -20], "600 K": [-564, -367, -178, -43], "900 K": [-614, -416, -224, -66]}, "seebeck_coefficient_by_axis_microvolt_per_K": {"a": {"300 K": [-520, -324, -143, -35], "600 K": [-609, -411, -219, -70], "900 K": [-660, -462, -268, -102]}, "c": {"300 K": [-518, -322, -142, -36], "600 K": [-608, -410, -219, -71], "900 K": [-660, -462, -267, -100]}}, "conductivity_over_relaxation_time_1e18_per_ohm_m_s": {"300 K": [0.053, 0.53, 5.3, 51], "600 K": [0.053, 0.53, 5.3, 50], "900 K": [0.052, 0.52, 5.2, 49]}, "conductivity_over_relaxation_time_by_axis_1e18_per_ohm_m_s": {"a": {"300 K": [0.054, 0.54, 5.4, 52], "600 K": [0.054, 0.54, 5.4, 51], "900 K": [0.053, 0.53, 5.3, 50]}, "c": {"300 K": [0.051, 0.51, 5.1, 49], "600 K": [0.051, 0.51, 5.0, 48], "900 K": [0.05, 0.5, 5.0, 47]}}, "fermi_level_above_the_conduction_band_bottom_eV": {"300 K": [-0.09, -0.03, 0.05, 0.29], "600 K": [-0.24, -0.12, 0.02, 0.28], "900 K": [-0.4, -0.22, -0.03, 0.27]}, "conductivity_mass_in_electron_masses": {"300 K": [0.53, 0.53, 0.53, 0.56], "600 K": [0.53, 0.53, 0.53, 0.56], "900 K": [0.54, 0.54, 0.54, 0.57]}, "seebeck_mass_in_electron_masses": {"300 K": [1.2, 1.2, 1.2, 1.2], "600 K": [1.2, 1.2, 1.2, 1.2], "900 K": [1.2, 1.2, 1.2, 1.2]}, "highest_power_factor_over_relaxation_time_1e10_W_per_m_K2_s": {"300 K": 11, "600 K": 30, "900 K": 53}, "doping_at_that_power_factor_per_cm3": {"300 K": 1e+20, "600 K": 3e+20, "900 K": 5e+20}, "seebeck_coefficient_at_that_power_factor_microvolt_per_K": {"300 K": -130, "600 K": -137, "900 K": -139}, "gap_of_these_bands_eV": 4.85}, "structure": {"cell": {"a": 3.561, "c": 8.746}, "sites": [["Sr", "2d", "1/3", "2/3", 0.327], ["Ca", "1a", 0, 0, 0], ["O", "1b", 0, 0, 0.5], ["O", "2d", "1/3", "2/3", 0.8459]], "relaxed_in": "r²SCAN", "starting_structure": "a calculated one from the Open Quantum Materials Database"}, "ground_state": {"method": "r²SCAN", "program": "dft", "energy_above_hull_meV_per_atom": 25, "magnetic_order": "none"}, "notes_on_the_results": {"notes": ["The bands are r²SCAN's, corrected by a fit to HSE06's own levels at 61 k-points. Near the edges the fit misses a point that is left out of it by about 2 meV, on average.", "The bands have a gap of 4.85 eV, against a gap of 3.84 eV in r²SCAN with spin–orbit coupling.", "Within 0.3 eV of their bottom, the conduction bands have minima at M (3 valleys). Valleys with a barrier of under 15 meV between them count as one. Where two bands cross, the interpolation can make the crossing look like a valley.", "The sums count the calculated bands' states within 1.2 eV of the band edges, with BoltzTraP2's limit on the Fermi function's argument (fd._FD_XMAX) set to 60. For the second set, our script finds the mean squared velocity at each energy in bins of 0.005 meV, on up to eight randomly shifted k-meshes.", "BoltzTraP2 interpolated the bands from 423 k-points that symmetry leaves distinct, and misses further points near the edges by about 2 meV. The crystal's lattice planes lie up to 8.7 Å apart, so each k-point near a band edge was put on a line of 20 across the zone, at right angles to those planes. As a check, the sums were repeated with lines of half as many, and with a Fourier series that is smoother from one line to the next, each time with other random shifts. That changes the given tables of Seebeck coefficients and conductivities by 1% or less, with a coefficient's size taken as at least 86 μV/K and at most 500."]}, "run_times": {"this_property": ["r²SCAN+SOC single point with band energies, 2 runs (6 atoms, 144 k-points): 7 s (bands at 60 k-points) and 11 s (bands at 98 k-points) on 16 vCPUs (AMD EPYC).", "r²SCAN+SOC single point with band energies, 2 runs (6 atoms, 144 k-points): 9 s (bands at 14 k-points) and 10 s (bands at 13 k-points) on 4 vCPUs (AMD EPYC).", "Gaussian-process model of a hybrid's correction to the bands, 3 runs: 1 to 2 s each on 4 vCPUs (AMD EPYC), summing to 4 s.", "HSE06+SOC single point with band energies, 2 runs (6 atoms, 81 k-points, light settings): 44 s (bands at 28 k-points) and 46 s (bands at 20 k-points) on 16 vCPUs (AMD EPYC).", "r²SCAN+SOC single point with band energies, 2 runs (6 atoms, 144 k-points): 25 s (bands at 153 k-points) and 25 s (bands at 152 k-points) on 16 vCPUs (Intel Xeon).", "BoltzTraP2, band interpolation and Boltzmann transport, 3 runs (6 atoms, 10 bands): from 27 s (218 irreducible k-points) to 39 s (423 irreducible k-points) on 4 vCPUs (AMD EPYC), summing to 98 s.", "BoltzTraP2, band interpolation and search for valleys (6 atoms, 10 bands, 124 irreducible k-points): 4 s on 4 vCPUs (AMD EPYC).", "Together these used 50 vCPU-minutes."]}}